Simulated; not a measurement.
{"formula": "Cs2Pt3USe6", "space_group": "Fmmm", "property": "orbital make-up of the electronic states", "method": {"name": "r²SCAN+rVV10, with Löwdin's projections of the states", "program": "our DFT code", "known_error": "In our tests on 61 crystals, our DFT code and VASP agreed within 0.05 eV on a centre and 1 point on a share nine times in ten, but another choice of orbitals often changes a share by 10 to 60% of itself, and typically moves a centre by 0.1 eV, or by 0.3 for an early metal's d and 0.7 for a metal's p."}, "notes": ["Our DFT code projects the states on free atoms' orbitals, made orthogonal by Löwdin's method, and our own script averages over energy, so counts and shares are approximate.", "A shell's centre is the mean energy of the middle 80% of its filled states, over all its element's atoms, and its marks are the means around their 10% and 90% points. Its count includes its share of the bonds, so a formally empty shell has one too.", "Energies are from the valence-band top, and states are counted down to −12 eV, or −17 for Cs 5p, U 6d and Se 4p. A shell may have gaps between its marks, so its centre is a mean and needn't be a level. Weight in a distant band can pull a mark far out, and the centre too.", "In reality the 5f states of U are much changed by spin–orbit coupling and by correlation, which are left out, so their figures are only a rough guide.", "The shares of the highest filled and the lowest empty state are means over any states that are degenerate with them. Those within 0.3 eV can differ, since a flatter band nearby can outweigh that state.", "The rest of the states lies in shells that aren't named, such as most elements' outer s, or in no orbital, as between the atoms. Most metals' empty p shells aren't projected on, so their neighbours' counts and shares take in part of that weight.", "The empty d shell of Cs isn't projected on, so the other atoms' shares take in part of that weight.", "The d shell of U is wide enough to take in part of the neighbours' states, so its weight in the filled states can be too high.", "These states are calculated without spin–orbit coupling, which would split Cs 5p, Pt 5d and Se 4p.", "The remaining notes are on the crystal's structure and ground state.", "A partly filled 5f shell has several states in r²SCAN, and a calculation can end in one that is up to 0.1 eV per atom above the lowest, with another gap and another ranking of the magnetic orders.", "The ground state's moments on uranium are the spins alone, without the orbital moments that spin–orbit coupling brings. The real moments on uranium, and their order, may be quite different, or they may vanish.", "r²SCAN puts the filled 5f levels of uranium too high and the empty ones too low, so the real gap may be much wider than r²SCAN's.", "r²SCAN+rVV10 can choose the wrong magnetic order, or give one to a crystal that really has none."], "caution": "The crystal's structure or ground state is in some doubt; see the notes after the results.", "structure": {"cell": {"a": 10.106, "b": 15.452, "c": 17.65}, "sites": [["Cs", "8f", 0.25, 0.25, 0.25], ["Cs", "8h", 0, 0.1857, 0], ["Pt", "8g", 0.3333, 0, 0], ["Pt", "16n", 0.1669, 0, 0.1618], ["U", "8i", 0, 0, 0.3324], ["Se", "16m", 0, 0.1086, 0.1994], ["Se", "32p", 0.191, 0.1105, 0.4004]], "relaxed_in": "r²SCAN+rVV10", "starting_structure": "a measured one from the Crystallography Open Database"}, "values": {"filled_shells": {"Cs 5p": {"electrons_per_atom": 6.0, "centre_eV": -8.8, "lower_mark_eV": -8.9, "upper_mark_eV": -8.3}, "Pt 5d": {"electrons_per_atom": 8.7, "centre_eV": -2.97, "lower_mark_eV": -5.2, "upper_mark_eV": -1.1}, "U 6d": {"electrons_per_atom": 2.5, "centre_eV": null, "lower_mark_eV": null, "upper_mark_eV": -1.5}, "U 5f": {"electrons_per_atom": 2.9, "centre_eV": -0.72, "lower_mark_eV": -2.6, "upper_mark_eV": -0.1}, "Se 4p": {"electrons_per_atom": 4.5, "centre_eV": -3.23, "lower_mark_eV": -5.6, "upper_mark_eV": -1.1}}, "shares_within_0.3_eV_of_the_valence_band_top_percent": {"U 5f": 79, "Se 4p": 15, "Pt 5d": 3, "the rest": 2}, "shares_within_0.3_eV_of_the_conduction_band_bottom_percent": {"U 5f": 74, "Se 4p": 11, "Pt 5d": 9, "U 6d": 4, "the rest": 2}, "shares_of_the_highest_filled_state_percent": {"U 5f": 78, "Se 4p": 18, "Pt 5d": 2, "the rest": 2}, "shares_of_the_lowest_empty_state_percent": {"U 5f": 71, "Pt 5d": 12, "Se 4p": 11, "U 6d": 4, "the rest": 2}, "other_spins_edge_below_the_valence_band_top_eV": 0.39, "other_spins_edge_above_the_conduction_band_bottom_eV": 0.62, "top_and_bottom_have_opposite_spins": false}, "ground_state": {"method": "r²SCAN+rVV10", "program": "our DFT code", "energy_above_hull_meV_per_atom": 0, "magnetic_order": "ferromagnetic", "kind_of_order_is_decided_in_this_method": false}, "notes_on_the_results": {"notes": ["Part of U 6d lies far down, among the s bands, which pull its lower mark down to −13.3 eV, and can pull its centre too, which comes out at −4.40 eV, so neither is given as a value.", "The highest energy at which Cs 5p holds most of the states is −8.67 eV, and the next band begins 2.30 eV above that.", "The remaining notes are on the crystal's structure and ground state.", "The magnetic order is undecided, since the lowest states are too close to rank with confidence.", "The gap depends on the order: in r²SCAN+rVV10 and on the same k-points, another state, with opposed spins and no net moment, has a gap that is 0.18 eV wider.", "The ground state's band edges weren't searched for again with spin–orbit coupling, so its gap with that may be too wide."]}, "run_times": {"this_property": ["Our DFT code, r²SCAN+rVV10 single point with density of states (24 atoms, 4×4×4 k-mesh, 8×8×8 k-mesh for the density of states, spin-polarised): 5.7 min on 16 vCPUs (AMD EPYC)."]}}